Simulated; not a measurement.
{"formula": "BaMg2(BO3)2", "space_group": "P-1", "property": "elastic stiffness", "method": {"name": "r²SCAN, from the stresses under strains of about 1% with the atoms relaxed, at 0 K", "program": "dft", "known_error": "In our tests of r²SCAN on semiconductors and insulators without moments, the bulk modulus was typically 6% from the measured one (167 crystals), and the shear modulus 4%, mostly too high (57)."}, "notes": ["The constants are the independent ones, in Voigt's notation, with x along a and y in the plane of a and b.", "The first three moduli are a polycrystal's, as Hill's means of Reuss's and Voigt's bounds, and they give the sound speeds and the Debye temperature. The hydrostatic bulk modulus is a single crystal's, in the limit of zero pressure. The minimum conductivity is Cahill's estimate of what vibrations alone would carry in the same solid fully disordered, at high temperature, and isn't the crystal's.", "An elastically stable crystal can still have unstable vibrations.", "The remaining notes are on the crystal's structure and ground state.", "The gap in r²SCAN is typically 20 to 30% too narrow, by our tests."], "caution": "Some of these results are doubtful; see the notes after them.", "structure": {"cell": {"a": 4.975, "b": 5.183, "c": 6.91, "alpha": 86.47, "beta": 73.28, "gamma": 62.34}, "sites": [["Ba", "1a", 0, 0, 0], ["Mg", "2i", 0.4243, 0.3219, 0.6433], ["B", "2i", 0.2685, 0.3068, 0.2723], ["O", "2i", 0.0225, 0.535, 0.2233], ["O", "2i", 0.3368, 0.022, 0.2404], ["O", "2i", 0.478, 0.3542, 0.3465]], "relaxed_in": "r²SCAN", "starting_structure": "a calculated one from the Alexandria database"}, "values": {"bulk_modulus_GPa": 70.5, "shear_modulus_GPa": 23.0, "young_modulus_GPa": 62.1, "poisson_ratio": 0.35, "elastically_stable": true, "elastic_constants_GPa": {"C11": 133, "C12": 64.0, "C13": 69.8, "C22": 160, "C23": 61.5, "C33": 71.3, "C44": 23.9, "C55": 32.8, "C66": 33.3, "C14": -8.3, "C15": 33.2, "C16": -1.3, "C24": -19.6, "C25": 2.7, "C26": -11.1, "C34": -12.4, "C35": 7.0, "C36": 11.8, "C45": 3.3, "C46": 1.3, "C56": -2.5}, "density_g_per_cm3": 3.35, "hydrostatic_bulk_modulus_GPa": 57.1, "bulk_modulus_bounds_GPa": [57.1, 83.9], "shear_modulus_bounds_GPa": [16.6, 29.3], "universal_anisotropy_index": 4.3, "bulk_over_shear_modulus": 3.07, "young_moduli_along_x_y_z_GPa": [40.1, 89.7, 19.7], "linear_compressibilities_along_x_y_z_per_TPa": [0.78, 0.69, 16.1], "longitudinal_sound_speed_km_per_s": 5.5, "transverse_sound_speed_km_per_s": 2.62, "mean_sound_speed_km_per_s": 2.95, "debye_temperature_K": 367, "minimum_lattice_thermal_conductivity_W_per_m_K": 1.0}, "ground_state": {"method": "r²SCAN", "program": "dft", "energy_above_hull_meV_per_atom": 71, "magnetic_order": "none"}, "notes_on_the_results": {"notes": ["The crystal is so anisotropic that its polycrystal's moduli are only a rough guide."]}, "run_times": {"this_property": ["r²SCAN relaxation in a fixed cell for the elastic constants, 13 runs (11 atoms, 140 k-points): from 7 s (2 steps) to 18 s (6 steps) on 16 vCPUs (AMD EPYC), summing to 3.1 min."]}}